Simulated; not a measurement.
{"formula": "Ba2H3At", "space_group": "P-3m1", "property": "band gap", "method": {"name": "HSE06, without phonons or spin–orbit coupling, but for the values that name the coupling", "program": "dft", "known_error": "We have no test against measurement on compounds of At, and in our tests on ten ionic halides to which it gave 4 to 6 eV, HSE06 was 1.1 to 2.6 eV narrower than the measured band gap."}, "notes": ["HSE06's band edges were sought on its k-mesh, at points where the ground state's bands lie at or near their edges, and where its own levels pointed to a narrower gap. So a place that symmetry doesn't fix is usually taken from those bands, and is only rough.", "The change that spin–orbit coupling makes to the gap is from HSE06 made self-consistent with it.", "Coordinates of k are in the reciprocal axes of the conventional cell.", "The remaining notes are on the crystal's structure and ground state.", "Nearly all the compounds of At from which the hull is built are copies of like elements' compounds, so a missing competing phase is likelier than usual.", "Spin–orbit coupling, left out unless a result names it, is strong in At. In our r²SCAN tests it raised four astatides' formation energies by 0.2 eV per At atom, lowered KAtF₄'s by as much, and narrowed the astatides' gaps by up to 0.9 eV."], "structure": {"cell": {"a": 4.533, "c": 8.275}, "sites": [["Ba", "2d", "1/3", "2/3", 0.1794], ["H", "1a", 0, 0, 0], ["H", "2d", "1/3", "2/3", 0.8592], ["At", "1b", 0, 0, 0.5]], "relaxed_in": "r²SCAN", "starting_structure": "a guess, made by putting other elements into another crystal's structure, with its cell estimated from like compounds, by learned potentials and a fit to DFT's volumes"}, "values": {"band_gap_eV": 3.09, "gap_type": "indirect", "valence_top_at": "A", "conduction_bottom_at": "near k = (0.17, 0.14, 0.49)", "least_direct_gap_eV": 3.38, "least_direct_gap_at": "A", "band_gap_with_spin_orbit_eV": 3.08, "least_direct_gap_with_spin_orbit_eV": 3.36}, "ground_state": {"method": "r²SCAN", "program": "dft", "energy_above_hull_meV_per_atom": 0, "band_gap_eV": 2.75, "band_gap_with_spin_orbit_eV": 2.74, "magnetic_order": "none"}, "run_times": {"this_property": ["HSE06 single point with band energies, 2 runs (6 atoms): 14 s (36 k-points, bands at 2 k-points) and 26 s (75 k-points, bands at 7 k-points) on 16 vCPUs (Intel Xeon).", "HSE06+SOC single point with band energies (6 atoms, 36 k-points, bands at 2 k-points): 67 s on 16 vCPUs (Intel Xeon).", "Together these used 29 vCPU-minutes."]}}